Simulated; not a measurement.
{"series": "CCHCHCCHC* → CCHCHC* + CHC* on Ru(0001)", "what_changes": "the layer that covers the face", "about": "These values are gathered from the members' own records, and the series may have further members that aren't given here. A pair of members is compared in the methods that have both. The methods disagree on it if two put it in opposite orders, each by more than any stated margin, and it's otherwise too close to tell if one is within that margin. Signs are counted likewise. A percentage is null where the mean size is within the margin. Agreement between methods doesn't show that they're right.", "quantities": [{"quantity": "the top above the reactants, in eV", "methods_and_checks": ["Plane-wave PAW DFT. rev-vdW-DF2 made the structures and vibrations, from starts that learned potentials proposed, and r²SCAN+rVV10, optB88-vdW and RPBE are single points on those structures. optB88-vdW is close kin to rev-vdW-DF2, so their agreement shows little. RPBE has no dispersion, so it binds large fragments too weakly, to the slab and to each other. A star marks what is adsorbed. Energies are electronic, with no zero-point energy unless they say so. PET-MAD ran with D3 dispersion. A covered cell keeps its whole layer, and no barrier to getting through that is counted. Against 15 barriers of small molecules on Ru, Rh, Ir and NiAl, derived from measurements (three are those of functionals that match molecular beams, one of them RPBE), the mean absolute error was 0.41 eV (46% of the mean size) in rev-vdW-DF2, 0.50 (55%) in r²SCAN+rVV10, 0.35 (39%) in optB88-vdW and 0.16 (18%) in RPBE. On average rev-vdW-DF2 put the 7 from the gas 0.56 eV (77%) too low, the 5 splittings on the surface 0.29 eV (31%) too low and the 3 recombinations 0.28 eV (22%) too high. In rev-vdW-DF2, 29 differences between them of over 0.2 eV (0.87 on average) were 58% off, and 86% had the right sign. So rev-vdW-DF2 missed our pass mark (0.2 eV and 25%, with differences under 50% off and 85% right in sign). RPBE met it. Trends between faces are barely tested. No measured case had a halogen, a precursor or a large ligand, or was on Mo or a silicide. That check is of clean faces. Among spectators only two values were checked, water's binding among O on Ru and CO's barrier to burning among O on Rh (with 0.44 of a layer, against the measured 0.5), and the mean absolute error was 0.18 eV (20% of the mean size) in rev-vdW-DF2, 0.33 (37%) in r²SCAN+rVV10, 0.18 (21%) in optB88-vdW and 0.27 (30%) in RPBE. These are too few for a pass."], "members": [{"member": "none", "rev-vdW-DF2": 1.11, "r²SCAN+rVV10": 1.12, "optB88-vdW": 1.16, "RPBE": 1.13}, {"member": "O*, 10 in the cell, or 9.8 a nm²", "note": "Its own record lists doubts. ", "rev-vdW-DF2": 1.53, "r²SCAN+rVV10": 1.55, "optB88-vdW": 1.59, "RPBE": 1.69}], "agreement": {"margin": 0.05, "all methods but RPBE": {"on_each_member's_sign": {"agree": 2, "disagree": 0}, "on_each_pair's_order": {"agree": 1, "disagree": 0}}, "all methods": {"on_each_member's_sign": {"agree": 2, "disagree": 0}, "on_each_pair's_order": {"agree": 1, "disagree": 0}}, "r²SCAN+rVV10 against rev-vdW-DF2": {"on_each_member's_sign": {"agree": 2, "disagree": 0}, "on_each_pair's_order": {"agree": 1, "disagree": 0}, "mean_difference": 0.015, "mean_absolute_difference_as_percent_of_the_mean_size": 1.1, "mean_absolute_difference_in_changes_between_members_as_percent_of_their_mean_size": 2.4}, "optB88-vdW against rev-vdW-DF2": {"on_each_member's_sign": {"agree": 2, "disagree": 0}, "on_each_pair's_order": {"agree": 1, "disagree": 0}, "mean_difference": 0.055, "mean_absolute_difference_as_percent_of_the_mean_size": 4.2, "mean_absolute_difference_in_changes_between_members_as_percent_of_their_mean_size": 2.4}, "RPBE against rev-vdW-DF2": {"on_each_member's_sign": {"agree": 2, "disagree": 0}, "on_each_pair's_order": {"agree": 1, "disagree": 0}, "mean_difference": 0.09, "mean_absolute_difference_as_percent_of_the_mean_size": 6.8, "mean_absolute_difference_in_changes_between_members_as_percent_of_their_mean_size": 33.3}}}]}